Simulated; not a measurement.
{"formula": "Hf3Ti3GaSb2", "space_group": "P-62m", "property": "orbital make-up of the electronic states", "method": {"name": "r²SCAN, with Löwdin's projections of the states", "program": "our DFT code", "known_error": "In our tests on 61 crystals, our DFT code and VASP agreed within 0.05 eV on a centre and 1 point on a share nine times in ten, but another choice of orbitals often changes a share by 10 to 60% of itself, and typically moves a centre by 0.1 eV, or by 0.3 for an early metal's d and 0.7 for a metal's p."}, "notes": ["Our DFT code projects the states on free atoms' orbitals, made orthogonal by Löwdin's method, and our own script averages over energy, so counts and shares are approximate.", "A shell's centre is the mean energy of the middle 80% of its filled states, over all its element's atoms, and its marks are the means around their 10% and 90% points. Its count includes its share of the bonds, so a formally empty shell has one too.", "Energies are from the Fermi level, and states are counted down to −17 eV. A shell may have gaps between its marks, so its centre is a mean and needn't be a level. Weight in a distant band can pull a mark far out, and the centre too.", "Densities of states are of both spins, and are converged to about 5%, except beside narrow peaks and in dips. Those at the Fermi level are averaged over about 0.1 eV, so beside a steep edge they take in its tail.", "The rest of the states lies in shells that aren't named, such as most elements' outer s, or in no orbital, as between the atoms. Most metals' empty p shells aren't projected on, so their neighbours' counts and shares take in part of that weight.", "These states are calculated without spin–orbit coupling, which would split Hf 5d and Sb 5p."], "values": {"filled_shells": {"Hf 5d": {"electrons_per_atom": 3.2, "centre_eV": -1.98, "lower_mark_eV": -6.1, "upper_mark_eV": -0.4}, "Ti 3d": {"electrons_per_atom": 2.9, "centre_eV": -1.31, "lower_mark_eV": -4.1, "upper_mark_eV": -0.3}, "Ga 4s": {"electrons_per_atom": 1.1, "centre_eV": -7.03, "lower_mark_eV": -7.7, "upper_mark_eV": -4.5}, "Ga 4p": {"electrons_per_atom": 2.7, "centre_eV": -2.39, "lower_mark_eV": -4.5, "upper_mark_eV": -1.2}, "Sb 5s": {"electrons_per_atom": 1.4, "centre_eV": -10.63, "lower_mark_eV": -11.4, "upper_mark_eV": -8.3}, "Sb 5p": {"electrons_per_atom": 3.7, "centre_eV": -3.94, "lower_mark_eV": -5.6, "upper_mark_eV": -2.1}}, "states_at_the_fermi_level_per_eV_per_atom": 0.27, "mean_states_per_eV_per_atom_in_ranges_from_the_fermi_level": {"−1.5 to 0 eV": 0.97, "−0.3 to 0 eV": 0.54, "0 to 0.3 eV": 0.24, "0 to 1.5 eV": 0.75}, "shares_at_the_fermi_level_percent": {"Ti 3d": 47, "Hf 5d": 45, "Sb 5p": 3, "Ga 4p": 1, "the rest": 4}, "states_at_the_fermi_level_per_eV_per_atom_of_its_element": {"Hf 5d": 0.37, "Ti 3d": 0.38, "Ga 4s": 0.003, "Ga 4p": 0.036, "Sb 5s": 0.002, "Sb 5p": 0.034}}, "structure": {"cell": {"a": 7.208, "c": 3.89}, "sites": [["Hf", "3f", 0.3964, 0, 0], ["Ti", "3g", 0.7658, 0, 0.5], ["Ga", "1a", 0, 0, 0], ["Sb", "2d", "1/3", "2/3", 0.5]], "relaxed_in": "r²SCAN", "starting_structure": "a calculated one from the Open Quantum Materials Database"}, "ground_state": {"method": "r²SCAN", "program": "our DFT code", "energy_above_hull_meV_per_atom": 0, "magnetic_order": "none"}, "notes_on_the_results": {"notes": ["Within 1.5 eV of the Fermi level the density of states, per eV and atom and averaged over about 0.1 eV, is highest (1.94) at −0.90 eV. It stays above half of that from −1.28 to −0.68 eV. Within 1.5 eV of the Fermi level it is lowest (0.19) at the lower end of that range."]}, "run_times": {"this_property": ["Our DFT code, r²SCAN single point with density of states (9 atoms, 324 k-points, 2,057-point k-mesh for the density of states): 34 s on 16 vCPUs (AMD EPYC)."]}}